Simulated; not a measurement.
{"material": "NaSnS2", "space_group": "R-3m (166)", "method": "Plane-wave PAW DFT in our DFT code, on a perfect, fully ordered crystal, which may really be disordered, or stable only at another pressure or temperature. The main method, r²SCAN, relaxed it at 0 K within its space group, and searched its primitive cell for a lower electronic or magnetic state. Its Fermi surface is in r²SCAN, PBEsol, LAK (the meta-GGA of Lebeda, Aschebrock and Kümmel), HSE06 and r²SCAN with spin–orbit coupling, all from that structure and any moments, with no further search. Spin–orbit coupling is left out unless it's named. The interpolated bands were cut into sheets at a row of energies, for a thermal mean at 295 K, and Chambers's formula was summed over the electrons' semiclassical orbits on them, without magnetic breakdown. Except in any section on phonons, the scattering isn't calculated. Every state is assumed to have either the same mean free path λ or the same relaxation time, whose size then cancels from the weak-field Hall coefficient.", "definitions": "The Hall tensor R is that of E = (R B) × J, and is negative for electrons. Its mean is a third of its trace. The Hall density is 1/|eR|, from that mean, and counts the carriers only for a single round pocket. ρλ is the resistivity times an equal path, and its mean is that of the mean conductivity. The Hall mobility is the size of the mean R over the mean resistivity, so in an anisotropic metal it mixes directions. It's left out where the anisotropy is extreme, or puts it above the mobility for every choice of axes. The ballistic conductance is per area of the named plane. x lies along a, y in the plane of a and b, and z at right angles to both.", "tests": "Our tests, as shares of a Hall tensor's largest component (or of 0.5e-10 m³/C, if that is more), for assumed scattering: in the main method, finer meshes and sheets moved about 4,000 metals' tensors at 0 K by a median 0.3%, about one in 100 by over 10%, and the worst by 56%. Our own sum over the triangles stands in for the orbits where the usual sheets failed, where ρλ differs over tenfold between directions, or where the tensors at 0 and 295 K lie very far apart. In PBEsol, VASP with BoltzTraP2 repeated 131 cells of up to 8 atoms within a median 2.5% for equal paths and 5% for equal times, though a tenth were over about 20% off, and the worst 73%. The finer settings moved the mean transverse magnetoresistance at 100 T nm by a median 0.3% of itself and up to 20%, where it's over 0.001%. HSE06's k-mesh is twice as coarse as the others', and neither it nor the phonons' meshes were tested.", "lab_check": "Our Hall coefficients missed their lab check, which was fixed beforehand for equal paths. In 15 nonmagnetic compounds at room temperature, two of them silicides and none an aluminide, the main method's differed from the measured ones by a median 59%, with one sign wrong, and 5 of 14 elements' signs were wrong too. For equal times the compounds' differed by 57%, with no sign wrong. With the phonons' own scattering they differed by 39%, with no sign wrong, in the 14 that gave a value. Most of the measurements are of films or were read off figures, and three doubtful ones were left out. Other studies of three of our worst misses, which we looked for only afterwards, differ from those used by up to tenfold and lie nearer to ours, so these figures may overstate our errors up to twofold.", "doubts": ["Some of these results are doubtful; see the notes after them."], "with_the_phonons'_scattering": {"method": "The linearised Boltzmann equation was solved at 295 K, at each functional's own 0 K lattice and without spin–orbit coupling, with harmonic phonons and their couplings from density-functional perturbation theory. It leaves out thermal expansion, anharmonicity, defects and all other scattering. The mean free path is ρλ over the resistivity, averaged over three axes.", "no_result": {"r²SCAN": "Its harmonic phonons have imaginary modes, of up to 23i meV, beside which the scattering has no converged value.", "PBEsol": "Its harmonic phonons have imaginary modes, of up to 17i meV, beside which the scattering has no converged value.", "RPBE": "Its harmonic phonons have imaginary modes, of up to 23i meV, beside which the scattering has no converged value."}}, "Hall_coefficient_at_295_K_for_assumed_scattering_1e-10_m3_C": {"r²SCAN": {"equal_mean_free_paths": {"field along a": 0.456, "field along c": -3.88, "mean": -0.988}, "equal_relaxation_times": {"field along a": -3.3, "field along c": -6.47, "mean": -4.35}}, "PBEsol": {"equal_mean_free_paths": {"field along a": 0.153, "field along c": -4.04, "mean": -1.25}, "equal_relaxation_times": {"field along a": -2.97, "field along c": -6.28, "mean": -4.08}}, "LAK": {"equal_mean_free_paths": {"field along a": 0.653, "field along c": -3.69, "mean": -0.794}, "equal_relaxation_times": {"field along a": -3.8, "field along c": -6.58, "mean": -4.72}}, "HSE06": {"equal_mean_free_paths": {"field along a": 0.664, "field along c": -3.7, "mean": -0.79}, "equal_relaxation_times": {"field along a": -3.46, "field along c": -6.5, "mean": -4.47}}, "r²SCAN with spin–orbit coupling": {"equal_mean_free_paths": {"field along a": 0.453, "field along c": -3.88, "mean": -0.991}, "equal_relaxation_times": {"field along a": -3.3, "field along c": -6.47, "mean": -4.36}}}, "its_mean_for_equal_paths": {"sign": "All 5 methods with a value have it negative, though they share that assumption.", "range_across_methods_1e-10_m3_C": 0.46, "as_percent_of_their_mean_size": 48.0}, "from_that_mean": {"r²SCAN": {"sign": "as of electrons", "Hall_density_1e22_per_cm3": 6.32, "Hall_density_per_atom": 1.39, "Hall_mobility_for_each_nm_of_path_cm2_V_s": 0.479}, "PBEsol": {"sign": "as of electrons", "Hall_density_1e22_per_cm3": 5.01, "Hall_density_per_atom": 1.1, "Hall_mobility_for_each_nm_of_path_cm2_V_s": 0.622}, "LAK": {"sign": "as of electrons", "Hall_density_1e22_per_cm3": 7.86, "Hall_density_per_atom": 1.73, "Hall_mobility_for_each_nm_of_path_cm2_V_s": 0.376}, "HSE06": {"sign": "as of electrons", "Hall_density_1e22_per_cm3": 7.9, "Hall_density_per_atom": 1.74, "Hall_mobility_for_each_nm_of_path_cm2_V_s": 0.378}, "r²SCAN with spin–orbit coupling": {"sign": "as of electrons", "Hall_density_1e22_per_cm3": 6.3, "Hall_density_per_atom": 1.39, "Hall_mobility_for_each_nm_of_path_cm2_V_s": 0.481}}, "by_band_in_r²SCAN_for_equal_paths": {"about": "The bands near the Fermi level, upwards in energy, but for those with next to no part. Two that a screw axis sticks together on a face of the zone count as one.", "bands": [{"percent_of_the_conductivity": 100.0, "part_of_the_mean_Hall_coefficient_1e-10_m3_C": -0.988}]}, "magnetoresistance": {"about": "The rise of the resistivity in a field, in % and to no finer than 0.001, for equal paths. It depends only on the field times the path. A mean is over fields and currents along x, y and z. These values have no lab check.", "transverse_mean": {"r²SCAN": {"100 T nm": 0.3, "1000 T nm": 18.0}, "PBEsol": {"100 T nm": 0.29, "1000 T nm": 18.0}, "LAK": {"100 T nm": 0.31, "1000 T nm": 19.0}, "HSE06": {"100 T nm": 0.3, "1000 T nm": 19.0}, "r²SCAN with spin–orbit coupling": {"100 T nm": 0.3, "1000 T nm": 18.0}}, "longitudinal_mean": {"r²SCAN": {"100 T nm": 0.22, "1000 T nm": 12.0}, "PBEsol": {"100 T nm": 0.22, "1000 T nm": 11.0}, "LAK": {"100 T nm": 0.23, "1000 T nm": 12.0}, "HSE06": {"100 T nm": 0.23, "1000 T nm": 12.0}, "r²SCAN with spin–orbit coupling": {"100 T nm": 0.22, "1000 T nm": 11.0}}, "in_r²SCAN_at_100_T_nm": {"field along x": {"current along x": 0.17, "current along y": 0.21, "current along z": 0.41}, "field along y": {"current along x": 0.21, "current along y": 0.17, "current along z": 0.41}, "field along z": {"current along x": 0.28, "current along y": 0.28, "current along z": 0.34}}}, "Fermi_surface": {"r²SCAN": {"rho_lambda_1e-16_ohm_m2": {"along a": 16.6, "along c": 40.3, "mean": 20.6}, "mean_speed_1e5_m_s": 3.93, "ballistic_conductance_1e15_S_m2": {"(0001)": 0.255, "(10-10)": 0.416, "(11-20)": 0.419, "(10-11)": 0.409}}, "PBEsol": {"rho_lambda_1e-16_ohm_m2": {"along a": 16.1, "along c": 38.7, "mean": 20.0}, "mean_speed_1e5_m_s": 4.06, "ballistic_conductance_1e15_S_m2": {"(0001)": 0.264, "(10-10)": 0.428, "(11-20)": 0.43, "(10-11)": 0.421}}, "LAK": {"rho_lambda_1e-16_ohm_m2": {"along a": 17.0, "along c": 40.9, "mean": 21.1}, "mean_speed_1e5_m_s": 3.8, "ballistic_conductance_1e15_S_m2": {"(0001)": 0.25, "(10-10)": 0.405, "(11-20)": 0.409, "(10-11)": 0.399}}, "HSE06": {"rho_lambda_1e-16_ohm_m2": {"along a": 16.8, "along c": 41.2, "mean": 20.9}, "mean_speed_1e5_m_s": 4.41, "ballistic_conductance_1e15_S_m2": {"(0001)": 0.249, "(10-10)": 0.41, "(11-20)": 0.414, "(10-11)": 0.404}}, "r²SCAN with spin–orbit coupling": {"rho_lambda_1e-16_ohm_m2": {"along a": 16.6, "along c": 40.2, "mean": 20.6}, "mean_speed_1e5_m_s": 3.93, "ballistic_conductance_1e15_S_m2": {"(0001)": 0.255, "(10-10)": 0.416, "(11-20)": 0.419, "(10-11)": 0.409}}}, "at_0_K": {"Hall_coefficient_1e-10_m3_C": {"r²SCAN": {"equal_mean_free_paths": {"field along a": 0.52, "field along c": -3.77, "mean": -0.91}, "equal_relaxation_times": {"field along a": -3.09, "field along c": -6.36, "mean": -4.18}}}, "largest_change_of_a_component_with_finer_meshes_and_sheets_in_r²SCAN": {"equal_mean_free_paths": {"1e-10_m3_C": 0.002, "percent_of_the_largest_component": 0.1}, "equal_relaxation_times": {"1e-10_m3_C": 0.004, "percent_of_the_largest_component": 0.1}}}, "copper_calculated_likewise": {"Hall_coefficient_at_295_K_1e-10_m3_C": {"with_the_phonons'_scattering": {"r²SCAN": -0.399, "PBEsol": -0.389, "RPBE": -0.477}, "equal_mean_free_paths": {"r²SCAN": -0.357, "PBEsol": -0.358, "LAK": -0.35, "HSE06": -0.375}, "equal_relaxation_times": {"r²SCAN": -0.452, "PBEsol": -0.453, "LAK": -0.444, "HSE06": -0.472}}, "transverse_magnetoresistance_at_100_T_nm_percent": {"r²SCAN": 0.027, "PBEsol": 0.027, "LAK": 0.027, "HSE06": 0.028}}, "structure_in_r²SCAN": {"conventional_cell": {"lengths_A": [3.8745, 3.8745, 20.307], "angles_deg": [90.0, 90.0, 120.0]}, "primitive_vectors_A": [[1.9372, 1.1185, 6.769], [-1.9372, 1.1185, 6.769], [0.0, -2.2369, 6.769]], "fractional_sites": [["Na", 0.0, 0.0, 0.0], ["Sn", 0.5, 0.5, 0.5], ["S", 0.2434, 0.2434, 0.2434], ["S", 0.7566, 0.7566, 0.7566]]}, "notes_on_the_results": {"doubts": ["Its lattice has imaginary harmonic phonons at 295 K in r²SCAN, PBEsol and RPBE, of up to 23i meV. Whether the real crystal keeps this structure wasn't calculated. In r²SCAN, PBEsol and RPBE the program warned that its phonons hadn't converged with their meshes.", "For a field along at least one axis, the Hall coefficient's sign depends on the scattering.", "In r²SCAN its ρλ differs 2.4-fold between directions, so a polycrystal's Hall coefficient can lie far from this mean."]}, "run_times": ["r²SCAN relaxation of the crystal, with a search for lower electronic states, in our DFT code (4 atoms): 87 s on 32 vCPUs (AMD EPYC).", "r²SCAN Fermi sheets at 295 K, with their orbits in a magnetic field, in our DFT code (4 atoms): 25 s on 16 vCPUs (Intel Xeon).", "r²SCAN Fermi sheets at 0 K, with their orbits in a magnetic field, in our DFT code, 2 runs (4 atoms): 17 to 36 s each on 16 vCPUs (AMD EPYC, Intel Xeon).", "PBEsol Fermi sheets at 295 K, with their orbits in a magnetic field, in our DFT code (4 atoms): 16 s on 16 vCPUs (Intel Xeon).", "LAK Fermi sheets at 295 K, with their orbits in a magnetic field, in our DFT code (4 atoms): 21 s on 16 vCPUs (AMD EPYC).", "HSE06 Fermi sheets at 295 K, with their orbits in a magnetic field, in our DFT code (4 atoms): 45 s on 16 vCPUs (Intel Xeon).", "r²SCAN with spin–orbit coupling Fermi sheets at 295 K, with their orbits in a magnetic field, in our DFT code (4 atoms): 53 s on 16 vCPUs (Intel Xeon).", "r²SCAN phonons and their Hall coefficient, in our DFT code (4 atoms): 1,371 s on 32 vCPUs (AMD EPYC).", "PBEsol relaxation of the crystal, with a search for lower electronic states, in our DFT code (4 atoms): 48 s on 32 vCPUs (AMD EPYC).", "PBEsol phonons and their Hall coefficient, in our DFT code (4 atoms): 2,390 s on 32 vCPUs (Intel Xeon).", "RPBE relaxation of the crystal, with a search for lower electronic states, in our DFT code (4 atoms): 45 s on 32 vCPUs (AMD EPYC).", "RPBE phonons and their Hall coefficient, in our DFT code (4 atoms): 385 s on 32 vCPUs (AMD EPYC)."]}